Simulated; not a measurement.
{"formula": "Au4HgP10", "space_group": "R3m", "property": "electric field gradients and quadrupole couplings", "method": {"name": "r²SCAN", "program": "dft", "known_error": "These runs use's own PAW data, which differ from the ground state's."}, "notes": ["The gradients are for atoms at rest. Vzz is the tensor's principal value of largest size. A coupling is the size of eQVzz/h, for the isotope's tabulated quadrupole moment Q (Stone, IAEA, INDC(NDS)-0833, 2021). A site's number counts its element's sites in the structure's order.", "Spin–orbit coupling is left out, which can move the gradients at and beside Au and Hg. In our tests it moved some heavy elements' by next to nothing, and Bi's in Bi₂Se₃ by over half.", "At Hg, P1, P2, P3 and P4, a coarser mesh of k-points may change the gradient by up to a quarter, or by 0.04 × 10²¹ V/m² where it is small.", "We haven't compared a gradient at Hg with measurement, so the known error doesn't cover it."], "caution": "Some of these results are doubtful; see the notes after them.", "values": {"sites": {"Au1": {"Vzz_1e21_V_per_m2": -1.0, "asymmetry": 0.0, "Vzz_axis": "along c (towards a neighbouring P)", "isotope": "197Au", "quadrupole_coupling_size_MHz": 13.3, "highest_NQR_line_MHz": 6.64}, "Au2": {"Vzz_1e21_V_per_m2": 5.31, "asymmetry": 0.78, "Vzz_axis": "at right angles to c", "isotope": "197Au", "quadrupole_coupling_size_MHz": 70.2, "highest_NQR_line_MHz": 38.5}, "Hg": {"Vzz_1e21_V_per_m2": -10.1, "asymmetry": 0.0, "isotope": "201Hg", "quadrupole_coupling_size_MHz": 94.9, "highest_NQR_line_MHz": 47.4}, "P1": {"Vzz_1e21_V_per_m2": -6.28, "asymmetry": 0.0}, "P2": {"Vzz_1e21_V_per_m2": 5.84, "asymmetry": 0.87}, "P3": {"Vzz_1e21_V_per_m2": 4.82, "asymmetry": 0.63}, "P4": {"Vzz_1e21_V_per_m2": -6.05, "asymmetry": 0.09}}}, "structure": {"cell": {"a": 7.395, "c": 18.43}, "sites": [["Au", "3a", 0, 0, 0], ["Au", "9b", 0.1311, 0.8689, 0.4642], ["Hg", "3a", 0, 0, 0.5893], ["P", "3a", 0, 0, 0.1294], ["P", "9b", 0.1589, 0.8411, 0.3309], ["P", "9b", 0.1704, 0.8296, 0.8349], ["P", "9b", 0.1747, 0.8253, 0.9547]], "relaxed_in": "r²SCAN", "starting_structure": "a guess, made by putting other elements into another crystal's structure, and relaxing or resizing it with learned potentials"}, "ground_state": {"method": "r²SCAN", "program": "dft", "energy_above_hull_meV_per_atom": 72, "magnetic_order": "none"}, "notes_on_the_results": {"notes": ["At Au2, a coarser mesh of k-points changes the gradient by 10%.", "By Löwdin's projections in the DFT code, Au1's d orbitals hold 9.61 electrons, and dxy + dx²−y² − (dxz + dyz)/2 − dz² is 0.00, with z along the axis of Vzz; Au2's d orbitals hold 9.62 electrons, and dxy + dx²−y² − (dxz + dyz)/2 − dz² is +0.04, with z along the axis of Vzz. These counts move charge from anions to cations, so they compare only between sites with like neighbours, and to about 0.03 electron. A positive imbalance makes Vzz more positive, but uneven p orbitals, which aren't counted, often outweigh it.", "The gradient at Au1 and Au2 is less sure than the known error says. Those of linear gold(I) were 11 to 38% too small, and those of square-planar gold(III) up to 1.9 mm/s off, most of all where the measured one is near zero.", "Where the asymmetry is near 1, Vzz's sign and axis say little.", "The remaining notes are on the crystal's structure and ground state.", "The ground state's Fermi level lies about 1.0 eV below a gap of about 0.4 eV, with 2 holes between them for every 15 atoms."]}, "run_times": {"this_property": ["r²SCAN single point with electric field gradients (15 atoms, 9×9×9 k-mesh): 51 s on 4 vCPUs (Intel Xeon).", "r²SCAN single point with electric field gradients on a coarser k-mesh as a check (15 atoms, 7×7×7 k-mesh): 57 s on 4 vCPUs (Intel Xeon).", "r²SCAN single point (15 atoms, 7×7×7 k-mesh): 17 s on 16 vCPUs (Intel Xeon).", "Together these used 12 vCPU-minutes."]}}